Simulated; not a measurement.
{"formula": "Hf3Rh2C2", "space_group": "I4/mmm", "property": "optical response and colour of a metal", "method": {"name": "r²SCAN", "program": "dft", "known_error": "In our tests on 21 metals, its reflectance near 633 nm missed the measured one by 4 percentage points in the median, but by 19 to 28 in copper, TiN and AuAl₂, and in an earlier test by 38 in VN."}, "notes": ["The spectrum is that of independent particles, without local fields or spin–orbit coupling. The free electrons' damping isn't calculated, but taken as 0.1 eV. The transitions between bands are smeared by 0.1 eV, and their lifetimes, which would smooth peaks and dips, are left out.", "A reflectance is a flat surface's at normal incidence, and the colour is that of its mirror reflection in daylight. They and ε are means over polarisations. The film is free-standing and has that mean ε, and the sunlight is AM1.5G. The sphere is far smaller than the wavelength, and a value for a range is a mean over photon energy. The dip is the lowest clear local minimum from 390 to 750 nm, and its place is only rough.", "The lowest plasmon is taken as the first energy at which ε₁ rises through zero with an ε₂ under 2, or under 5 if that zero is sharp. The strongest peak of energy loss can lie far higher. Over 8 eV ε₁ often grazes zero, so the plasmon can be many eV wide, and another zero could have counted. Its energy hasn't been tested against measurement."], "values": {"unscreened_plasma_energy_of_free_electrons_eV": 3.53, "least_unscreened_plasma_energy_over_polarisations_eV": 1.01, "polarisation_of_plasmon_and_onset": "across c", "lowest_plasmon_eV": 16.59, "interband_onset_eV": null, "reflectance_percent": {"450 nm": 40, "550 nm": 46, "633 nm": 47, "650 nm": 46}, "permittivity_at_633_nm": {"ε1": 9.2, "ε2": 18}, "dip_in_reflectance": {"wavelength_nm": 460, "reflectance_percent": 40}, "interband_ε2": {"0.5 eV": 40, "0.75 eV": 27, "1 eV": 16, "1.25 eV": 13, "1.5 eV": 14, "2 eV": 18, "3 eV": 13, "5 eV": 12}, "colour_CIELAB": {"L*": 74, "a*": 1, "b*": 7, "C*": 7}, "sunlight_absorbed_by_an_opaque_piece_percent": 50, "daylight_through_a_10_nm_film_percent": 30, "width_of_hyperbolic_range_eV": 0.31, "absorption_of_a_small_sphere_in_water_um2_per_um3": {"400 to 700 nm": 13, "700 to 1350 nm": 6.7}, "mean_interband_ε2_from_800_to_2500_nm": 21}, "structure": {"cell": {"a": 3.255, "c": 18.705}, "sites": [["Hf", "2a", 0, 0, 0], ["Hf", "4e", 0, 0, 0.1897], ["Rh", "4e", 0, 0, 0.4208], ["C", "4e", 0, 0, 0.3085]], "relaxed_in": "r²SCAN", "starting_structure": "a calculated one, made by putting other elements into a structure from the Materials Project or the Crystallography Open Database and relaxing it with the learned potential PET-OMat"}, "ground_state": {"method": "r²SCAN", "program": "dft", "energy_above_hull_meV_per_atom": 34, "magnetic_order": "none"}, "notes_on_the_results": {"notes": ["The free electrons' plasma energy is 3.53 eV (4.3 across c and 1.0 along c). The plasmon is given for light polarised across c, where the crystal conducts best. That polarisation's ε₁ first rises through zero at 1.44 eV, but with an ε₂ of 14 that is too damped to count as a plasmon. The lowest zero that is sharp, or has little loss, is the plasmon at 16.59 eV.", "Up to 8 eV, the mean ε₂ of the transitions between bands has local peaks of 18 at 2.0 eV and 18 at 3.9 eV. For light polarised across c, the ε₂ of the transitions between bands is already over 1 at 0.3 eV, the lowest energy that is looked at, so no onset is given. A clear window, in which it stays under 1 just above the plasmon, is looked for only where the plasmon lies under 5 eV.", "At 633 nm, depending on the polarisation, it reflects 48% across c and 45% along c, a contrast of 3 points.", "Between 0.5 and 5 eV, a small sphere of it in water absorbs with its most prominent peak at 3.24 eV, where its cross-section for each volume is 22 μm² per μm³ and ε is 2.2 + 9.1i for the polarisation that absorbs most. By 5 eV that cross-section has risen further, to 34. The sphere's plasmon needs ε₁ near −3.5 and a small ε₂.", "From 0.70 eV to 1.01 eV the crystal is hyperbolic: ε₁ is negative for one polarisation and positive for another, and in both larger in size than ε₂. The loss matters least at 0.84 eV, where ε is −33 + 26i across c and 24 + 16i along c. Its lower end is set by the negative ε₁, and just beyond it ε is −48 + 48i across c. Its upper end is set by the negative ε₁, and just beyond it ε is −17 + 17i across c. The next widest such range is from 0.30 to 0.50 eV."]}, "run_times": {"this_property": ["r²SCAN single point with independent-particle optics (7 atoms, 675 k-points, 118 bands, k·p interpolation between the k-points): 83 s on 4 vCPUs (AMD EPYC)."]}}